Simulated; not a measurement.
{"material": "amorphous C₈₃H₁₁Si₆ at 2.085 g/cm³", "family": "covalent amorphous films", "design": {"base": "C", "second": "H", "second_percent": 11, "third": "Si", "third_percent": 6, "fourth": null, "fourth_percent": 0, "packing": 68}, "nominal_atomic_percent": {"C": 83.0, "H": 11.0, "Si": 6.0}, "method": "Learned potentials (NEPs) cooled 6 melts of about 109 atoms (starting temperature 4000 K) at 140 K/ps, at the design's density. Of several coolings of each, the amorphous one of lowest energy was annealed by the learned potential PET-MAD. The amorphous ones were 4 from NEP89. r²SCAN+rVV10 then relaxed each glass's atoms at 0 K. Springs hindered gas molecules from forming while it was hot, and where there is Si they also hinder any O from bonding to C or H. The density is an input. So fast a quench leaves far more dangling bonds than a real film has, and the composition may really crystallise or unmix. VASP then calculated the cells in r²SCAN+rVV10 at one k-point, without spin. A cell counts as relaxed if no force is over 0.15 eV/Å. A learned potential proposes how the ions follow a strain or a field, and directions in which it slides are pinned. That can leave one cell's modulus a fifth too high. The moduli are Voigt's averages, an upper bound. Neighbours are counted within 0.4 Å of the sum of their covalent radii but not across four-membered rings, and their means are over the atoms other than hydrogen. The mean bond length averages each kind of bond's median, and leaves out bonds to hydrogen. The formation energy is from the elements' crystals and molecules, whose runs had their own cutoff and k-meshes, with no correction. The electrons' responses are plain r²SCAN's. The spectrum is of independent electrons on a finer mesh, with the empty bands raised by HSE06's shift. The index is at 633 nm, from ε∞ in a finite field, with that spectrum's dispersion. A defect's absorption can pull a cell's index below √ε∞.", "check_against_measurements": {"summary": "Against measurements on deposited films, at their measured densities, this method's mean error, and its root-mean-square error in a change, were: Young's modulus 15% high and 31% (9 cases, and 4 with no value); index 31% high and 76% (10 cases, and 7 with no value); dielectric constant κ 4% low and 23% (13 cases, and 1 with no value). Over amorphous materials of all sorts, they were 1% high and 2% for 50 bond lengths, and 1% high and 13% for 53 coordination numbers. The index did no better than predicting no change. No formation energy or thermal conductivity was compared.", "properties": {"Young's modulus": {"bar": "missed, with an error in a change of 31%, against a bar of 22% and 143% for predicting no change", "least_change_taken_as_resolved": "37%"}, "dielectric constant κ": {"bar": "missed, with an error in a change of 23%, against a bar of 15% and 40% for predicting no change", "least_change_taken_as_resolved": "27%"}, "mean bond length": {"bar": "missed, with an error in a change of 2.7% among films, against a bar of 2% and 22% for predicting no change", "least_change_taken_as_resolved": "4%"}, "mean coordination number": {"bar": "missed, with an error in a change of 13% (15% among films), against a bar of 10% and 69% for predicting no change", "least_change_taken_as_resolved": "17%"}}, "failed": {"refractive index": "an error in a change of 76%, against a bar of 3.5% and 18% for predicting no change"}}, "density_g_per_cm3": {"mean": 2.085, "standard_error": 0.0, "cells": 4}, "youngs_modulus_gpa": {"mean": 196.344, "standard_error": 2.808, "cells": 4}, "mean_coordination": {"mean": 3.194, "standard_error": 0.039, "cells": 4}, "mean_bond_length_angstrom": {"mean": 1.516, "standard_error": 0.006, "cells": 4}, "formation_energy_ev_per_atom": {"mean": 0.463, "standard_error": 0.02, "cells": 4}, "pressure_gpa": {"mean": 0.956, "standard_error": 1.582, "cells": 4}, "reuss_lower_bound_on_youngs_modulus_gpa": 143.208, "neighbours": {"C": {"C": {"number": 2.792, "median_distance_angstrom": 1.437}, "H": {"number": 0.125, "median_distance_angstrom": 1.091}, "Si": {"number": 0.219, "median_distance_angstrom": 1.901}}, "H": {"C": {"number": 0.938, "median_distance_angstrom": 1.091}, "Si": {"number": 0.062, "median_distance_angstrom": 1.467}}, "Si": {"C": {"number": 3.038, "median_distance_angstrom": 1.901}, "H": {"number": 0.115, "median_distance_angstrom": 1.467}, "Si": {"number": 0.846, "median_distance_angstrom": 2.405}}}, "notes_on_the_results": {"remarks": ["2 of the 6 melts ended with crystallites or stacked layers, and are left out.", "Cell 1 gave no response to a field. Its gap in r²SCAN is under 0.25 eV, which is too narrow for a finite field.", "Cell 2 gave no response to a field. Its gap in r²SCAN is under 0.25 eV, which is too narrow for a finite field.", "Cell 4 gave no response to a field. Its gap in r²SCAN is under 0.25 eV, which is too narrow for a finite field.", "HSE06's highest filled and lowest empty levels at Γ, which may be a defect's, lie 0.51, 0.53, 0.53 eV apart in the cells. It puts the six levels on each side of the gap 0.47 eV further apart, on average, than r²SCAN does."]}, "run_times": ["melt and quenches on learned NEPs in LAMMPS, and an anneal on PET-MAD-S 1.6, 6 runs (107 to 110 atoms): 4,160 to 6,914 s each on 4 vCPUs (AMD EPYC, Intel Xeon).", "r²SCAN+rVV10 relaxation in VASP, 4 runs (107 to 110 atoms): 334 to 653 s each on 16 vCPUs (AMD EPYC, Intel Xeon).", "a step, with no result, 3 runs: 50 to 84 s each on 16 vCPUs (AMD EPYC, Intel Xeon).", "r²SCAN+rVV10 elastic constants in VASP, 4 runs (107 to 110 atoms): 378 to 1,570 s each on 16 vCPUs (AMD EPYC, Intel Xeon).", "HSE06 levels in VASP, 3 runs (107 to 110 atoms): 84 to 105 s each on 16 vCPUs (AMD EPYC, Intel Xeon).", "r²SCAN optical spectrum in VASP, 3 runs (107 to 110 atoms): 372 to 535 s each on 16 vCPUs (AMD EPYC)."]}